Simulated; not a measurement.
{"formula": "Am2ZrTiO6", "space_group": "I4/m", "property": "Bader charges", "method": {"name": "r²SCAN+U (U = 1.4 eV on Ti), with Bader's analysis of the density", "program": "our DFT code", "known_error": "In our tests on over 100 crystals, our DFT code's and VASP's mean charges of an element differed by 0.01 e in the median, and by about 0.3 e at most, in perchlorates, where our DFT code's match a calculation with all the electrons."}, "notes": ["A Bader charge is not an oxidation state: in a salt it's usually smaller, and in an alloy it also counts how the atoms share the space.", "Our own script averages the atoms' charges, and gives any maximum of the density on a bond between two like atoms of a non-metal or metalloid to those atoms.", "Electrons between the atoms, as in an electride, count as an atom's unless the density has a maximum there.", "The values leave out spin–orbit coupling.", "The remaining notes are on the crystal's structure and ground state.", "Nearly all the compounds of Am from which the hull is built are copies of like elements' compounds, so a missing competing phase is likelier than usual.", "A partly filled 5f shell has several states in r²SCAN, and a calculation can end in one that is up to 0.1 eV per atom above the lowest, with another gap and another ranking of the magnetic orders. In our tests against measurement, r²SCAN bound trivalent americium too weakly, by about 0.8 eV for each Am atom, and tetravalent by 0.4. So it can make americium divalent where it really isn't.", "The ground state's moments on americium are the spins alone, without the orbital moments that spin–orbit coupling brings. In trivalent americium, the usual kind, the orbital moment cancels the spin, so americium may really have no moment.", "r²SCAN puts the filled 5f levels of americium too high and the empty ones too low, which can close a gap, and then makes its magnetic order unreliable.", "r²SCAN+U can choose the wrong magnetic order, or give one to a crystal that really has none."], "caution": "The crystal's structure or ground state is in some doubt; see the notes after the results.", "structure": {"cell": {"a": 5.618, "c": 8.156}, "sites": [["Am", "4d", 0, 0.5, 0.25], ["Zr", "2a", 0, 0, 0], ["Ti", "2b", 0, 0, 0.5], ["O", "4e", 0, 0, 0.256], ["O", "8h", 0.1992, 0.3145, 0]], "relaxed_in": "r²SCAN+U (U = 1.4 eV on Ti)", "starting_structure": "a guess, made by putting other elements into another crystal's structure, with its cell estimated from like compounds, by learned potentials and a fit to DFT's volumes"}, "values": {"mean_charges_e": {"Am": 1.69, "Zr": 2.56, "Ti": 2.29, "O": -1.37}, "mean_basin_volumes_Å3": {"Am": 19.1, "Zr": 9.8, "Ti": 7.0, "O": 12.3}}, "ground_state": {"method": "r²SCAN+U", "program": "our DFT code", "energy_above_hull_meV_per_atom": 27, "magnetic_order": "ferromagnetic", "kind_of_order_is_decided_in_this_method": false}, "notes_on_the_results": {"notes": ["The remaining notes are on the crystal's structure and ground state.", "The magnetic order is undecided, since the lowest states are too close to rank with confidence.", "The gap depends on the order: in r²SCAN+U and on the same k-points, another state, with opposed spins and no net moment, has a gap of 0.21 eV.", "The crystal comes out as a metal with its U, which suits insulators: a U favours moments, and an order of charges or orbitals that would open a gap can be missed.", "Spin–orbit coupling takes the ground state's density of states at the Fermi level from 0.08 to 0.22 per eV per atom."]}, "run_times": {"this_property": ["Our DFT code, r²SCAN+U single point with Bader charges (10 atoms, 864 k-points, spin-polarised): 36 s on 16 vCPUs (Intel Xeon)."]}}